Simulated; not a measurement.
{"formula": "Nb14MoGa", "space_group": "P4/mmm", "property": "Bader charges", "method": {"name": "r²SCAN, with Bader's analysis of the density", "program": "our DFT code", "known_error": "In our tests on over 100 crystals, our DFT code's and VASP's mean charges of an element differed by 0.01 e in the median, and by about 0.3 e at most, in perchlorates, where our DFT code's match a calculation with all the electrons."}, "notes": ["Sites are numbered by element in the order of the structure's list, and are given only where an element's atoms differ by 0.05 e or more.", "A Bader charge is not an oxidation state: in a salt it's usually smaller, and in an alloy it also counts how the atoms share the space.", "Our own script averages the atoms' charges, and gives any maximum of the density on a bond between two like atoms of a non-metal or metalloid to those atoms.", "Electrons between the atoms, as in an electride, count as an atom's unless the density has a maximum there."], "values": {"mean_charges_e": {"Nb": 0.11, "Mo": -0.65, "Ga": -0.86}, "charges_of_unlike_sites_e": {"Nb1": -0.08, "Nb2": 0.0, "Nb3": 0.04, "Nb4": 0.09, "Nb5": 0.17}, "mean_basin_volumes_Å3": {"Nb": 17.5, "Mo": 19.1, "Ga": 18.7}}, "structure": {"cell": {"a": 6.559, "c": 6.581}, "sites": [["Nb", "1a", 0, 0, 0], ["Nb", "1c", 0.5, 0.5, 0], ["Nb", "2e", 0, 0.5, 0.5], ["Nb", "2f", 0, 0.5, 0], ["Nb", "8r", 0.2461, 0.2461, 0.2521], ["Mo", "1b", 0, 0, 0.5], ["Ga", "1d", 0.5, 0.5, 0.5]], "relaxed_in": "r²SCAN", "starting_structure": "a calculated one from the Alexandria database"}, "ground_state": {"method": "r²SCAN", "program": "our DFT code", "energy_above_hull_meV_per_atom": 39, "magnetic_order": "none"}, "run_times": {"this_property": ["Our DFT code, r²SCAN single point with Bader charges (16 atoms, 686 k-points): 26 s on 16 vCPUs (AMD EPYC)."]}}